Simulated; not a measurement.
{"formula": "Ti4Ge(PO4)6", "space_group": "R3", "property": "spin–orbit splittings at the band edges", "method": {"name": "r²SCAN with spin–orbit coupling", "program": "dft", "known_error": "In our tests on 11 semiconductors with no atom heavier than tellurium, r²SCAN's split-off energies were typically 5% under the measured ones (in Carrier and Wei, arXiv:cond-mat/0403409), while its gaps are usually too narrow, and its spin splittings have had only one test against measurement (Sakano et al., arXiv:1205.3005)."}, "notes": ["The bands, and so the gap, were made self-consistent with spin–orbit coupling, with no atom moved.", "Coordinates of k are in the reciprocal axes of the conventional cell.", "The remaining notes are on the crystal's structure and ground state.", "In our tests on oxides, the gap in r²SCAN with a U missed measured ones by 0.5 eV on average, and was about as often too wide as too narrow."], "values": {"r²SCAN_gap_without_the_coupling_eV": 3.18, "r²SCAN_gap_with_the_coupling_eV": 3.18, "valence_top_at": "zone-boundary point k = (0, 0, 1.5)", "conduction_bottom_at": "near k = (0.58, −0.37, 0.65)", "valence_spin_splitting_meV": 0, "valence_spin_splitting_coefficient_α_eV_Å": "under 0.05", "conduction_spin_splitting_meV": 3}, "structure": {"cell": {"a": 8.335, "c": 22.823}, "sites": [["Ti", "3a", 0, 0, 0], ["Ti", "3a", 0, 0, 0.1979], ["Ti", "3a", 0, 0, 0.4905], ["Ti", "3a", 0, 0, 0.6987], ["Ge", "3a", 0, 0, 0.8712], ["P", "9b", 0.0067, 0.2851, 0.5917], ["P", "9b", 0.0475, 0.6678, 0.7634], ["O", "9b", -0.0115, 0.8092, 0.7495], ["O", "9b", 0.0286, 0.8264, 0.0396], ["O", "9b", 0.063, 0.2171, 0.2443], ["O", "9b", 0.0785, 0.2176, 0.5417], ["O", "9b", 0.1423, 0.4732, 0.3162], ["O", "9b", 0.1556, 0.4973, 0.599], ["O", "9b", 0.1868, 0.7355, 0.1115], ["O", "9b", 0.1907, 0.7399, 0.8125]], "relaxed_in": "r²SCAN+U (U = 1.4 eV on Ti)", "starting_structure": "a guess, made by putting other elements into another crystal's structure, and relaxing or resizing it with learned potentials"}, "ground_state": {"method": "r²SCAN+U", "program": "dft", "energy_above_hull_meV_per_atom": 0, "magnetic_order": "none"}, "notes_on_the_results": {"notes": ["Without the coupling, neither edge is a threefold level that lies clear of the other bands, so no split-off energy is given.", "Spins at the valence edge: the band's two branches lie within 1 meV of each other. Near the zone-boundary point k = (0, 0, 1.5) they have no splitting that is linear in k, or one with a coefficient under 0.05 eV Å.", "Spins at the conduction edge: the band's two branches lie 3.2 meV apart. The edge lies 0.186 Å⁻¹ from the zone-boundary point k = (0, 0.5, 1), where time reversal makes them meet, and 6.5 meV lower than the band there. That is more than the splitting, so the edge has been moved by something else, and no Rashba coefficient describes it."]}, "run_times": {"this_property": ["r²SCAN single point (35 atoms, 25 k-points): 28 s on 4 vCPUs (Intel Xeon).", "r²SCAN single point (35 atoms, 98 k-points): 17 s on 16 vCPUs (Intel Xeon).", "r²SCAN single point with band energies, 3 runs (35 atoms, 25 k-points): from 22 s (bands at 7 k-points) to 43 s (bands at 44 k-points) on 16 vCPUs, summing to 1.7 min.", "r²SCAN+SOC single point with band energies (35 atoms, 25 k-points, with a search for the band edges): 40 min on 16 vCPUs (AMD EPYC).", "Together these used 11 vCPU-hours."]}}